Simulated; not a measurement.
{"formula": "Fe2PtCu", "space_group": "Cmmm", "property": "orbital make-up of the electronic states", "method": {"name": "r²SCAN, with Löwdin's projections of the states", "program": "our DFT code", "known_error": "In our tests on 61 crystals, our DFT code and VASP agreed within 0.05 eV on a centre and 1 point on a share nine times in ten, but another choice of orbitals often changes a share by 10 to 60% of itself, and typically moves a centre by 0.1 eV, or by 0.3 for an early metal's d and 0.7 for a metal's p."}, "notes": ["Our DFT code projects the states on free atoms' orbitals, made orthogonal by Löwdin's method, and our own script averages over energy, so counts and shares are approximate.", "A shell's centre is the mean energy of the middle 80% of its filled states, over all its element's atoms, and its marks are the means around their 10% and 90% points. Its count includes its share of the bonds, so a formally empty shell has one too.", "Energies are from the Fermi level, and states are counted down to −12 eV. A shell may have gaps between its marks, so its centre is a mean and needn't be a level. Weight in a distant band can pull a mark far out, and the centre too.", "Densities of states are of both spins, and are converged to about 5%, except beside narrow peaks and in dips. Those at the Fermi level are averaged over about 0.1 eV, so beside a steep edge they take in its tail.", "The rest of the states lies in shells that aren't named, such as most elements' outer s, or in no orbital, as between the atoms. Most metals' empty p shells aren't projected on, so their neighbours' counts and shares take in part of that weight.", "These states are calculated without spin–orbit coupling, which would split Pt 5d.", "The remaining notes are on the crystal's structure and ground state.", "r²SCAN puts the magnetic metals Cr, Fe and Co too low in energy beside many of their compounds, so one that has been made can seem unstable, most of all where that element is among its competing phases.", "r²SCAN can give a metal moments that are too large, or that the real one lacks, and can choose the wrong order."], "structure": {"cell": {"a": 5.16, "b": 7.547, "c": 2.667}, "sites": [["Fe", "4e", 0.25, 0.25, 0], ["Pt", "2c", 0.5, 0, 0.5], ["Cu", "2d", 0, 0, 0.5]], "relaxed_in": "r²SCAN", "starting_structure": "a calculated one from the Alexandria database"}, "values": {"filled_shells": {"Fe 3d": {"electrons_per_atom": 6.6, "centre_eV": -3.11, "lower_mark_eV": -5.3, "upper_mark_eV": -0.8}, "Pt 5d": {"electrons_per_atom": 9.0, "centre_eV": -4.17, "lower_mark_eV": -6.2, "upper_mark_eV": -1.7}, "Cu 3d": {"electrons_per_atom": 9.7, "centre_eV": -3.16, "lower_mark_eV": -4.7, "upper_mark_eV": -2.0}}, "states_at_the_fermi_level_per_eV_per_atom": 0.5, "mean_states_per_eV_per_atom_in_ranges_from_the_fermi_level": {"−1.5 to 0 eV": 0.73, "−0.3 to 0 eV": 0.54, "0 to 0.3 eV": 0.55, "0 to 1.5 eV": 0.79}, "shares_at_the_fermi_level_percent": {"Fe 3d": 60, "Pt 5d": 12, "Cu 3d": 6, "the rest": 23}, "states_at_the_fermi_level_per_eV_per_atom_of_its_element": {"Fe 3d": 0.61, "Pt 5d": 0.23, "Cu 3d": 0.11}}, "ground_state": {"method": "r²SCAN", "program": "our DFT code", "energy_above_hull_meV_per_atom": 66, "magnetic_order": "ferromagnetic"}, "notes_on_the_results": {"notes": ["Within 1.5 eV of the Fermi level the density of states, per eV and atom and averaged over about 0.1 eV, is highest (1.33) at +1.40 eV. Within 1.5 eV of the Fermi level it is lowest (0.50) at +0.55 eV."]}, "run_times": {"this_property": ["Our DFT code, r²SCAN single point with density of states (4 atoms, 832 k-points, 6,400-point k-mesh for the density of states, spin-polarised): 40 s on 16 vCPUs (Intel Xeon)."]}}